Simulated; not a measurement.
{"formula": "Bi3TeS2", "space_group": "P-3m1", "property": "band gap", "method": {"name": "HSE06, without phonons or spin–orbit coupling, but for the values that name the coupling", "program": "dft", "known_error": "In our tests HSE06 closed several narrow gaps, of up to 0.3 eV, and an optical one of 0.75 eV. A zero can also be false where the real crystal has a lower symmetry."}, "notes": ["The calculation keeps the crystal's symmetry, so it could miss a gap that needs orbitals or charges to order, or atoms to pair.", "The change that spin–orbit coupling makes to the gap is from HSE06 made self-consistent with it.", "A gap that the coupling opens usually lies between inverted bands.", "The remaining notes are on the crystal's structure and ground state.", "The ground state's two gaps alone don't show whether spin–orbit coupling has inverted the bands."], "caution": "The crystal's structure or ground state is in some doubt; see the notes after the results.", "values": {"band_gap_eV": 0.0, "band_gap_with_spin_orbit_eV": 0.11}, "structure": {"cell": {"a": 4.193, "c": 23.684}, "sites": [["Bi", "2c", 0, 0, 0.1115], ["Bi", "2d", "1/3", "2/3", 0.2606], ["Bi", "2d", "1/3", "2/3", 0.5372], ["Te", "2c", 0, 0, 0.3375], ["S", "2d", "1/3", "2/3", 0.0561], ["S", "2d", "1/3", "2/3", 0.8127]], "relaxed_in": "r²SCAN+rVV10", "starting_structure": "a calculated one, made by putting other elements into a structure from the Materials Project or the Crystallography Open Database and relaxing it with the learned potential PET-OMat"}, "ground_state": {"method": "r²SCAN+rVV10", "program": "dft", "energy_above_hull_meV_per_atom": 36, "band_gap_eV": 0.0, "band_gap_with_spin_orbit_eV": 0.1, "magnetic_order": "none"}, "notes_on_the_results": {"notes": ["The bands touch, cross or nearly do, so any gap is under 0.05 eV.", "The band edges aren't followed once the gap has closed, so how far the bands overlap or have crossed is unknown.", "The remaining notes are on the crystal's structure and ground state.", "The ground state's bands, in r²SCAN+rVV10, touch or overlap only slightly, and that functional can close a real gap."]}, "run_times": {"this_property": ["HSE06 single point with band energies (12 atoms, 98 k-points, bands at 2 k-points): 4.1 min on 16 vCPUs (Intel Xeon Platinum 8259CL).", "HSE06+SOC single point with band energies, 5 runs (12 atoms, 98 k-points): from 4.7 min (bands at 2 k-points) to 8.4 min (bands at 15 k-points) on 32 vCPUs (AMD EPYC), summing to 31 min.", "Together these used 18 vCPU-hours."]}}